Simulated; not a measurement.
{"formula": "AuSn4", "space_group": "Ccce", "property": "a calculation that gave no result", "of": {"calculation": "a search for hops corrected by DFT", "settings": {"ion": "Sn", "by": "interstitial", "directions": 1}}, "method": {"name": "a search for hops corrected by DFT, for the crystal as relaxed in r²SCAN", "program": "UPET 0.3.1, and the DFT code"}, "notes": ["The remaining notes are on the crystal's structure and ground state.", "r²SCAN puts grey tin, the reference for Sn, about 0.1 eV per atom too far below white tin, the metal (against the real difference in Mehl et al., arXiv:2010.07168). So a metal's formation energy can be about 0.1 eV too high for each Sn atom, as our fit to measured intermetallics also finds, with a wide scatter. That changes its energy above the hull only where elemental Sn is a competing phase."], "structure": {"origin_choice": 2, "cell": {"a": 6.577, "b": 11.854, "c": 6.538}, "sites": [["Au", "4a", 0, 0.25, 0.25], ["Sn", "16i", 0.1647, 0.1194, 0.5852]], "relaxed_in": "r²SCAN", "starting_structure": "a calculated one from the Materials Project"}, "ground_state": {"method": "r²SCAN", "program": "dft", "energy_above_hull_meV_per_atom": 85, "magnetic_order": "none"}, "notes_on_the_results": {"notes": ["No barrier is given for interstitial Sn, since one candidate hop's saddle wasn't reached or wasn't sought, and the learned potential's rough energy halfway along it leaves open that this hop gives a lower path. The search ran in the learned potential PET-MAD, in a supercell of 60 atoms that repeats every 11.9 Å, with the crystal's lattice held. The interstitial is neutral, since the crystal is a metal. As the potential relaxes it in this supercell, without DFT, the interstitial can rest in several forms. Form A is at (0.00, 0.18, 0.25), with 1 Au at 2.68 Å and 4 Sn at 2.92 Å (1 atom of Au has moved 1.9 Å). Form B, which is 0.58 eV higher, is at (0.03, 0.43, 0.33), with 1 Au at 2.72 Å and 6 Sn at 2.85 to 3.13 Å. Form C, which is 0.65 eV higher, is a pair of Sn atoms 2.78 Å apart that share one Sn site. Form D, which is 0.65 eV higher, is a pair of Sn atoms 2.82 Å apart that share one Sn site. In r²SCAN, form A is the lowest, and form B is 0.59 eV higher. Energies are counted from the interstitial's lowest form, and the potential's values, in the same supercell, are in brackets. Those values, all of the potential's other figures below and the lengths of the hops come from structures that the potential relaxed and DFT didn't. The interstitial's hop calculated in r²SCAN is one from form B to form B, in which 2 atoms move together, by 2.17 and 2.12 Å, with its saddle at 0.66 eV (0.55). The potential's own energies, on structures that it relaxed and DFT didn't, give 0.55 eV in this supercell. Taken as they stand, DFT's give a path along a at 0.66 eV. That figure fails a check, so it may be far off, and doesn't count as a value. In the supercell the potential has 0.55 eV for the saddle that limits its own easiest path, and on the same structures, with no atom moved, a second potential, PET-OMat, has 0.37 eV."]}, "run_times": {"this_calculation": ["The learned potential PET-MAD, relaxations and nudged elastic bands for an interstitial's hops, then single points of the smaller cell in PET-OMat (61 atoms, at least 24 paths, minima and saddles relaxed again with 301 atoms): 18 min on 16 vCPUs (Intel Xeon).", "The learned potential PET-MAD, finite-difference Hessian to precondition DFT's steps, 3 runs (61 atoms): 42 to 46 s each on 4 vCPUs (AMD EPYC), summing to 2.2 min.", "r²SCAN single point, 9 runs (61 atoms, 48 k-points): 2.2 to 3.1 min each on 16 vCPUs (AMD EPYC), summing to 23 min.", "Together these used 11 vCPU-hours."]}}